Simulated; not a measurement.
{"property": "energy of a planar fault", "host": "GaAs", "host_structure": "zinc-blende", "fault": "intrinsic stacking fault on (1 1 1)", "condition": "2×10²⁰ free electrons per cm³", "series": ["The intrinsic stacking fault on (1 1 1) in zinc-blende GaAs, by free carriers"], "definition": "The energy is the excess over the perfect crystal, for each unit of the fault's area. The carriers have a uniform background of opposite charge in place of dopants, in the neutral crystal's lattice. The smearing weakens their binding, and a deep level can draw only on the carriers of this short cell.", "method": "r²SCAN, with plane waves and PAW, in a periodic cell of 28 atoms with no vacuum, and one fault in its 46 Å. The stacking defines the structure, so none was searched for. The atoms and the cell relaxed along the normal, keeping the threefold symmetry. The plane waves faded out smoothly about a cutoff of 390 eV, with Gaussian smearing of 0.1 eV, and energies are taken to zero width. It was relaxed on 13×13×1 k-points, and its energy is on 25×25×2. The DFT code's search for lower electronic states ran on each final structure, and included magnetic ones. HSE06, PBEsol and LDA repeated it as single points on r²SCAN's structures, at 300, 300 and 300 eV. The structures were scaled by 0.999 for PBEsol and 0.989 for LDA, which brings the pure host to that functional's own volume. HSE06 took the coarser mesh, and its energies add r²SCAN's change from that to the finer one. There is no spin–orbit coupling, and no vibration or temperature. Neighbours are listed out to 2.99 Å, or to 1.22 times the nearest one's distance if that is more.", "known_errors": "Against measured intrinsic, I2 and single Shockley faults in 20 semiconductors, the median error was 10% (6 mJ/m²) in r²SCAN, 11% in HSE06, 18% in PBEsol and 29% in LDA. r²SCAN missed by a factor of 1.7 to 4.6 in ZnO, where it was low, and in GaN, InN, BeO, ZnS and ZnSe, where it was high. Other stackings' energies weren't checked. Cells half as long again moved 14 faults' energies by 1.2 mJ/m² (0.5%) on average, and at most by 9 (2.5%). The effect of strain or of carriers hasn't been checked against measurements.", "fault_energy_mJ_per_m2": {"r2SCAN": 52.6, "HSE06": 44.8, "PBEsol": 48.4, "LDA": 50.8}, "agreement": "The methods agree on the sign. They span 7.8, or 16% of their mean size.", "at_the_fault_r2SCAN": {"energy_for_each_cell_of_the_plane_meV": 45.6, "area_of_that_cell_ang2": 13.91, "on_the_coarser_mesh_mJ_per_m2": 51.7, "expansion_along_the_normal_ang": 0.024, "layers_by_cubic_or_hexagonal_stacking": "cccccchhcccccc", "nearest_inequivalent_atoms": [{"element": "As", "height_ang": -3.7, "stacking": "cubic", "neighbours_ang": "4 Ga at 2.455", "bader_charge_e": -0.78}, {"element": "Ga", "height_ang": -2.88, "stacking": "hexagonal", "neighbours_ang": "3 As at 2.456, 1 As at 2.465", "bader_charge_e": 0.76}, {"element": "As", "height_ang": -0.41, "stacking": "hexagonal", "neighbours_ang": "3 Ga at 2.456, 1 Ga at 2.465", "bader_charge_e": -0.78}, {"element": "Ga", "height_ang": 0.41, "stacking": "hexagonal", "neighbours_ang": "3 As at 2.456, 1 As at 2.465", "bader_charge_e": 0.77}, {"element": "As", "height_ang": 2.88, "stacking": "hexagonal", "neighbours_ang": "3 Ga at 2.455, 1 Ga at 2.465", "bader_charge_e": -0.78}, {"element": "Ga", "height_ang": 3.7, "stacking": "cubic", "neighbours_ang": "4 As at 2.454", "bader_charge_e": 0.77}]}, "perfect_crystal_r2SCAN": {"space_group": "F-43m (216)", "unstrained_cell_to_which_the_indices_refer": {"a_ang": 5.668, "b_ang": 5.668, "c_ang": 5.668, "alpha": 90.0, "beta": 90.0, "gamma": 90.0}, "bulk_modulus_at_fixed_shape_and_sites_GPa": 72, "unstrained_gap_eV": 0.96, "atoms": [{"element": "As", "neighbours_ang": "4 Ga at 2.454", "bader_charge_e": -0.77}, {"element": "Ga", "neighbours_ang": "4 As at 2.454", "bader_charge_e": 0.76}]}, "structure_r2SCAN": {"space_group": "P3m1 (156)", "cell_ang": [[4.008, 0.0, 0.0], [2.004, 3.471, 0.0], [0.0, 0.0, 45.839]], "atoms_ang": ["Ga 0.000 0.000 -0.013", "As 0.000 0.000 2.442", "Ga 4.008 2.314 3.260", "As 4.008 2.314 5.714", "Ga 2.004 1.157 6.532", "As 2.004 1.157 8.986", "Ga 0.000 0.000 9.804", "As 0.000 0.000 12.258", "Ga 4.008 2.314 13.076", "As 4.008 2.314 15.530", "Ga 2.004 1.157 16.347", "As 2.004 1.157 18.800", "Ga 0.000 0.000 19.623", "As 0.000 0.000 22.088", "Ga 2.004 1.157 22.912", "As 2.004 1.157 25.376", "Ga 0.000 0.000 26.195", "As 0.000 0.000 28.648", "Ga 4.008 2.314 29.466", "As 4.008 2.314 31.920", "Ga 2.004 1.157 32.737", "As 2.004 1.157 35.192", "Ga 0.000 0.000 36.009", "As 0.000 0.000 38.464", "Ga 4.008 2.314 39.281", "As 4.008 2.314 41.736", "Ga 2.004 1.157 42.554", "As 2.004 1.157 45.008"]}, "run_times": ["r²SCAN relaxation of the perfect crystal, in the DFT code (2 atoms): 9 s on 8 vCPUs (AMD EPYC).", "r²SCAN relaxation of a fault, with single points of it and of the perfect crystal, in the DFT code (28 atoms): 315 s on 16 vCPUs (AMD EPYC).", "HSE06 single points on r²SCAN's structures, in the DFT code (28 atoms): 32 s on one H200.", "PBEsol search for the perfect crystal's volume, in the DFT code (2 atoms): 3 s on 8 vCPUs (AMD EPYC).", "PBEsol single points on r²SCAN's structures, in the DFT code (28 atoms): 157 s on 16 vCPUs (AMD EPYC).", "LDA search for the perfect crystal's volume, in the DFT code (2 atoms): 4 s on 8 vCPUs (AMD EPYC).", "LDA single points on r²SCAN's structures, in the DFT code (28 atoms): 176 s on 16 vCPUs (AMD EPYC)."]}